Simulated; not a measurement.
{"formula": "MgZrAgIn", "space_group": "Pmmm", "property": "relaxed structure and formation energy", "method": {"name": "r²SCAN", "program": "dft", "known_error": "On alloys and other crystals with few anions or none in our tests, it missed measured formation enthalpies by 0.05 eV per atom and volumes by 1.5% on average. Its competing phases and elements may have used any of our builds. Put on one zero, their energies agreed within 0.13 meV per atom in nine of ten, but about one magnetic run in fifty ended in another state."}, "notes": ["A learned potential took the relaxation's first steps, and DFT finished it. No distortion of lower symmetry was looked for, except any that an order of spins or orbitals brings, so the crystal may be unstable against one.", "The hull is built from a list of measured and predicted phases of these elements, in the same method. Most of those were relaxed by a learned potential and then loosely by DFT, which in a few left the potential's cell as it was.", "In our tests the cohesive energies of 22 transition metals missed by 0.4 eV per atom on average, and a compound carries its elements' errors in proportion.", "The states at the Fermi level are averaged over about 0.1 eV.", "Our list of phases has no other structure of this formula, so none was compared."], "values": {"formation_energy_eV_per_atom": -0.218, "energy_above_hull_meV_per_atom": 105, "cohesive_energy_eV_per_atom": 3.39, "band_gap_eV": 0.0, "states_at_fermi_level_per_eV_per_atom": 0.55, "unenhanced_sommerfeld_coefficient_mJ_per_K2_per_mol_of_atoms": 1.29, "density_g_per_cm3": 6.83, "volume_Å3_per_atom": 20.56, "magnetic_order": "none", "dimensions_of_bonding": 3, "is_polar": false, "nearest_neighbours_Å": {"Mg–Ag": 2.98, "Zr–In": 2.98}, "neighbours": {"Mg": "4 Ag at 2.98 Å, 4 In at 3.08 Å and 4 Zr at 3.18 Å [cuboctahedron]", "Zr": "4 In at 2.98 Å, 4 Ag at 3.08 Å and 4 Mg at 3.18 Å [cuboctahedron]", "Ag": "4 Mg at 2.98 Å, 4 Zr at 3.08 Å and 4 In at 3.18 Å [cuboctahedron]", "In": "4 Zr at 2.98 Å, 4 Mg at 3.08 Å and 4 Ag at 3.18 Å [cuboctahedron]"}, "lowest_mixture_of_other_formulas": [{"formula": "MgAg", "space_group": "Pm-3m", "share_of_atoms": 0.5, "formation_energy_eV_per_atom": -0.211, "structure_is_from": "the Materials Project"}, {"formula": "ZrIn", "space_group": "P4/mmm", "share_of_atoms": 0.5, "formation_energy_eV_per_atom": -0.434, "structure_is_from": "the Materials Project"}], "energy_above_that_mixture_meV_per_atom": 105}, "structure": {"cell": {"a": 4.072, "b": 4.359, "c": 4.635}, "sites": [["Mg", "1a", 0, 0, 0], ["Zr", "1g", 0, 0.5, 0.5], ["Ag", "1f", 0.5, 0.5, 0], ["In", "1d", 0.5, 0, 0.5]], "relaxed_in": "r²SCAN", "before_relaxation": {"source": "a calculated one from the Alexandria database", "space_group": "Pmmm", "cell": {"a": 4.16, "b": 4.302, "c": 4.671}, "sites": [["Mg", "1a", 0, 0, 0], ["Zr", "1g", 0, 0.5, 0.5], ["Ag", "1f", 0.5, 0.5, 0], ["In", "1d", 0.5, 0, 0.5]]}}, "notes_on_the_results": {"notes": ["The formation energy is relative to hcp Mg, ω-Zr (lower in r²SCAN than its usual form), fcc Ag and tetragonal In.", "No lower state came from starting with parallel or opposed spins."]}, "run_times": {"relaxation_and_ground_state": ["The learned potential PET-MAD, first guess at the structure, which DFT may not use (4 atoms): 14 s on 4 vCPUs (AMD EPYC).", "r²SCAN single point, 11 runs: from 9 s (4 atoms, 420 k-points, light settings) to 34 s (8 atoms, 210 k-points, spin-polarised, light settings) on 4 vCPUs (Intel Xeon), summing to 3.5 min.", "r²SCAN relaxation (4 atoms, 490 k-points, 6 steps): 22 s on 4 vCPUs (Intel Xeon).", "r²SCAN relaxation (4 atoms, 2,640 k-points, 5 steps): 9 s on 16 vCPUs (AMD EPYC).", "r²SCAN single point with band energies (4 atoms, 504 k-points, bands at 426 k-points): 22 s on 4 vCPUs (Intel Xeon).", "Together these used 20 vCPU-minutes."]}}